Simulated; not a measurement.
{"formula": "Lu3Os4Si13", "space_group": "Pm-3n", "property": "orbital make-up of the electronic states", "method": {"name": "r²SCAN, with Löwdin's projections of the states", "program": "our DFT code", "known_error": "In our tests on 61 crystals, our DFT code and VASP agreed within 0.05 eV on a centre and 1 point on a share nine times in ten, but another choice of orbitals often changes a share by 10 to 60% of itself, and typically moves a centre by 0.1 eV, or by 0.3 for an early metal's d and 0.7 for a metal's p."}, "notes": ["Our DFT code projects the states on free atoms' orbitals, made orthogonal by Löwdin's method, and our own script averages over energy, so counts and shares are approximate.", "A shell's centre is the mean energy of the middle 80% of its filled states, over all its element's atoms, and its marks are the means around their 10% and 90% points. Its count includes its share of the bonds, so a formally empty shell has one too.", "Energies are from the Fermi level, and states are counted down to −12 eV, or −17 for Lu 5d and Si 3p. A shell may have gaps between its marks, so its centre is a mean and needn't be a level. Weight in a distant band can pull a mark far out, and the centre too.", "Densities of states are of both spins, and are converged to about 5%, except beside narrow peaks and in dips. Those at the Fermi level are averaged over about 0.1 eV, so beside a steep edge they take in its tail.", "The rest of the states lies in shells that aren't named, such as most elements' outer s, or in no orbital, as between the atoms. Most metals' empty p shells aren't projected on, so their neighbours' counts and shares take in part of that weight.", "The d shell of Lu is wide enough to take in part of the neighbours' states, so its weight in the filled states and at the Fermi level can be too high.", "r²SCAN puts Lu's filled 4f levels too high, so their centre is too shallow.", "These states are calculated without spin–orbit coupling, which would split Lu 4f and Os 5d."], "values": {"filled_shells": {"Lu 5d": {"electrons_per_atom": 2.2, "centre_eV": -3.36, "lower_mark_eV": -8.6, "upper_mark_eV": -0.7}, "Lu 4f": {"electrons_per_atom": 14.0, "centre_eV": -4.86, "lower_mark_eV": -4.9, "upper_mark_eV": -4.8}, "Os 5d": {"electrons_per_atom": 7.3, "centre_eV": -3.26, "lower_mark_eV": -6.1, "upper_mark_eV": -1.2}, "Si 3p": {"electrons_per_atom": 2.7, "centre_eV": -4.03, "lower_mark_eV": -9.2, "upper_mark_eV": -0.9}}, "states_at_the_fermi_level_per_eV_per_atom": 0.25, "mean_states_per_eV_per_atom_in_ranges_from_the_fermi_level": {"−1.5 to 0 eV": 0.5, "−0.3 to 0 eV": 0.2, "0 to 0.3 eV": 0.27, "0 to 1.5 eV": 0.24}, "shares_at_the_fermi_level_percent": {"Si 3p": 49, "Os 5d": 23, "Lu 5d": 16, "the rest": 11}, "states_at_the_fermi_level_per_eV_per_atom_of_its_element": {"Lu 5d": 0.27, "Lu 4f": 0.003, "Os 5d": 0.28, "Si 3p": 0.19}}, "structure": {"cell": {"a": 8.719}, "sites": [["Lu", "6c", 0.25, 0, 0.5], ["Os", "8e", 0.25, 0.25, 0.25], ["Si", "2a", 0, 0, 0], ["Si", "24k", 0, 0.1379, 0.2806]], "relaxed_in": "r²SCAN", "starting_structure": "a calculated one from the Materials Project"}, "ground_state": {"method": "r²SCAN", "program": "our DFT code", "energy_above_hull_meV_per_atom": 113, "magnetic_order": "none"}, "notes_on_the_results": {"notes": ["Within 1.5 eV of the Fermi level the density of states, per eV and atom and averaged over about 0.1 eV, is highest (0.92) at −1.45 eV. It stays above half of that from −2.08 to −0.93 eV, which reaches beyond those 1.5 eV. Within 1.5 eV of the Fermi level it is lowest (0.11) at +0.75 eV."]}, "run_times": {"this_property": ["Our DFT code, r²SCAN single point with density of states (40 atoms, 4×4×4 k-mesh, 8×8×8 k-mesh for the density of states): 80 s on 16 vCPUs (Intel Xeon)."]}}